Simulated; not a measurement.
{"formula": "Sc2Ge2O7", "space_group": "C2/m", "property": "quasiparticle band gap", "method": {"name": "G₀W₀ from r²SCAN, without phonons or spin–orbit coupling, but for the values that name the coupling", "program": "dft", "known_error": "In our tests on 11 crystals to which it gave over 7 eV, G₀W₀ from r²SCAN missed the measured band gap by 0.45 eV on average and by up to 0.9, and was too wide in all five oxides and too narrow in three of four fluorides."}, "notes": ["For the gap with spin–orbit coupling, each band edge is moved as the coupling moves it in r²SCAN.", "Excitons absorb light below this gap: by some tens of meV in a covalent semiconductor, by up to several tenths of an eV in an oxide, and by 1 to 4 eV where molecular ions or separate groups, such as NO₂⁻ or VO₄³⁻, hold them.", "The DFT code gives the quasiparticle levels, and our own scripts extrapolate them in plane waves and k-points and interpolate them onto a denser mesh of k-points.", "Coordinates of k are in the reciprocal axes of the conventional cell."], "caution": "Some of these results are doubtful; see the notes after them.", "structure": {"cell": {"a": 6.569, "b": 8.696, "c": 4.921, "beta": 102.68}, "sites": [["Sc", "4g", 0, 0.3093, 0], ["Ge", "4i", 0.2369, 0, 0.4039], ["O", "2c", 0, 0, 0.5], ["O", "4i", 0.4128, 0, 0.7296], ["O", "8j", 0.2382, 0.1669, 0.2046]], "relaxed_in": "r²SCAN", "starting_structure": "a calculated one from the Open Quantum Materials Database"}, "values": {"band_gap_eV": 7.15, "gap_type": "direct, or nearly so", "valence_top_at": "Γ", "conduction_bottom_at": "Γ", "least_direct_gap_eV": 7.15, "numerical_error_eV": 0.07, "quasiparticle_weight_at_valence_top": 0.78, "quasiparticle_weight_at_conduction_bottom": 0.83, "gap_between_the_same_states_in_r²SCAN_eV": 5.21, "gap_between_the_same_states_with_bare_exchange_eV": 15.3, "band_gap_with_spin_orbit_eV": 7.15, "least_direct_gap_with_spin_orbit_eV": 7.15}, "ground_state": {"method": "r²SCAN", "program": "dft", "energy_above_hull_meV_per_atom": 11, "band_gap_eV": 5.07, "magnetic_order": "none"}, "notes_on_the_results": {"notes": ["Other k-points, in another valley or along a flat band, lie so near an edge in energy that whether the gap is direct is too close to tell. Taken at face value, the valence band is 0.01 eV lower at a point near k = (0.17, 0.06, 0.12) than at Γ.", "In r²SCAN the valence-band top is at a point near k = (0.2, 0, 0.14), where G₀W₀'s band is too near its own top to tell which is higher.", "In r²SCAN the conduction-band bottom lies elsewhere, at the zone-boundary point k = (0, 1, 0). G₀W₀ puts the band there 0.50 eV above its own bottom.", "On 36 k-points, with the screening and the empty bands cut off at 100 eV, G₀W₀'s gap is an unconverged 6.82 eV. Extrapolating the mesh, from 24 and 36 points, changes that by −0.01 eV. Extrapolating the basis, by runs with harder PAW files and cutoffs of up to 260 eV on a coarser mesh, and by a remainder that is fitted to higher cutoffs in small cells, changes it by +0.35 eV. The numerical error is about ±0.07 eV, mostly from the basis.", "Spin–orbit coupling changes r²SCAN's gap by under 0.02 eV.", "The remaining notes are on the crystal's structure and ground state.", "The crystal lies 11 meV per atom above another structure of this formula, one from the Materials Project in space group Fd-3m."]}, "run_times": {"this_property": ["G₀W₀@r²SCAN quasiparticle energies with their ground state, 5 runs (11 atoms): from 11 s (2×2×2 k-mesh, 357 bands, 100 eV screening cutoff) to 33 s (2×2×2 k-mesh, 706 bands, 165 eV screening cutoff) on 4 vCPUs (AMD EPYC), summing to 1.9 min.", "G₀W₀@r²SCAN quasiparticle energies with their ground state (11 atoms, 2×2×2 k-mesh, 1,351 bands, 260 eV screening cutoff): 41 s on 16 vCPUs (AMD EPYC).", "r²SCAN single point with band energies, 2 runs (11 atoms, 80 k-points): 6 s (bands at 2 k-points) and 7 s (bands at 18 k-points) on 4 vCPUs (AMD EPYC).", "r²SCAN+SOC single point with band energies (11 atoms, 80 k-points, with a search for the band edges over many further k-points): 10 s on 16 vCPUs (AMD EPYC).", "Together these used 22 vCPU-minutes."]}}